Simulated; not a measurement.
{"formula": "Ru2Ir", "space_group": "Cmcm", "property": "electric field gradients and quadrupole couplings", "method": {"name": "r²SCAN", "program": "our DFT code", "known_error": "In our tests on 74 crystals, 83 quadrupole couplings of various elements lay typically 10% from the measured ones, and within 25% four times in five, though small ones can be far off."}, "notes": ["The gradients are for atoms at rest. Vzz is the tensor's principal value of largest size. A coupling is the size of eQVzz/h, for the isotope's tabulated quadrupole moment Q (Stone, IAEA, INDC(NDS)-0833, 2021). A site's number counts its element's sites in the structure's order. The gradients are calculated with harder PAW data than usual, which can change the gradients at elements other than Ir by about a tenth.", "Spin–orbit coupling is left out, which can move the gradients at and beside Ir. In our tests it moved some heavy elements' by next to nothing, and Bi's in Bi₂Se₃ by over half.", "The gradient at Ir is less sure than the known error says. In our repeats of gradients over 0.3 × 10²¹ V/m² that passed our other checks, our DFT code's and VASP's sizes differed by over a quarter at 17 of 48 sites of Ni and 12 of 44 of Ir, against 4% of all others."], "caution": "Some of these results are doubtful; see the notes after them.", "values": {"sites": {"Ru1": {"Vzz_1e21_V_per_m2": -0.46, "asymmetry": 0.9, "isotope": "101Ru", "quadrupole_coupling_size_MHz": 5.17, "highest_NQR_line_MHz": 1.39}, "Ru2": {"Vzz_1e21_V_per_m2": -0.58, "asymmetry": 0.65, "isotope": "101Ru", "quadrupole_coupling_size_MHz": 6.4, "highest_NQR_line_MHz": 1.79}}}, "structure": {"cell": {"a": 2.714, "b": 14.119, "c": 4.296}, "sites": [["Ru", "4c", 0, 0.0563, 0.25], ["Ru", "4c", 0, 0.7217, 0.25], ["Ir", "4c", 0, 0.3886, 0.25]], "relaxed_in": "r²SCAN", "starting_structure": "a calculated one from the Alexandria database"}, "ground_state": {"method": "r²SCAN", "program": "our DFT code", "energy_above_hull_meV_per_atom": 0, "magnetic_order": "none"}, "notes_on_the_results": {"notes": ["At Ir, a coarser mesh of k-points changes the gradient by 23%.", "By Löwdin's projections, Ir's d orbitals hold 7.80 electrons, and dxy + dx²−y² − (dxz + dyz)/2 − dz² is −0.04, with z along the axis of Vzz. These counts move charge from anions to cations, so they compare only between sites with like neighbours, and to about 0.03 electron. A positive imbalance makes Vzz more positive, but uneven p orbitals, which aren't counted, often outweigh it.", "At Ru1 and Ru2, a coarser mesh of k-points may change the gradient by up to a quarter, or by 0.04 × 10²¹ V/m² where it is small.", "Where the asymmetry is near 1, Vzz's sign and axis say little."]}, "run_times": {"this_property": ["Our DFT code, r²SCAN single point with electric field gradients (6 atoms, 4,680 k-points, 800 eV cutoff): 50 s on 16 vCPUs (AMD EPYC).", "Our DFT code, r²SCAN single point with electric field gradients (6 atoms, 2,250 k-points, 800 eV cutoff): 1.8 min on 4 vCPUs (AMD EPYC).", "Our DFT code, r²SCAN single point (6 atoms, 1,080 k-points): 19 s on 4 vCPUs (AMD EPYC).", "Together these used 22 vCPU-minutes."]}}